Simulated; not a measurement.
{"formula": "NaTlMgF6", "space_group": "P4_2nm", "property": "electric field gradients and quadrupole couplings", "method": {"name": "r²SCAN", "program": "dft", "known_error": "In our tests on 74 crystals, 83 quadrupole couplings of various elements lay typically 10% from the measured ones, and within 25% four times in five, though small ones can be far off."}, "notes": ["The gradients are for atoms at rest. Vzz is the tensor's principal value of largest size. A coupling is the size of eQVzz/h, for the isotope's tabulated quadrupole moment Q (Stone, IAEA, INDC(NDS)-0833, 2021). A site's number counts its element's sites in the structure's order.", "Spin–orbit coupling is left out, which can move the gradients at and beside Tl. In our tests it moved some heavy elements' by next to nothing, and Bi's in Bi₂Se₃ by over half.", "We haven't compared a gradient at Tl with measurement, so the known error doesn't cover it.", "The remaining notes are on the crystal's structure and ground state.", "The gap of a halide in r²SCAN is typically 25 to 35% too narrow, by our tests."], "caution": "Some of these results are doubtful; see the notes after them.", "values": {"sites": {"Na": {"Vzz_1e21_V_per_m2": 0.57, "asymmetry": 0.74, "Vzz_axis": "at right angles to c", "isotope": "23Na", "quadrupole_coupling_size_MHz": 1.44, "highest_NQR_line_MHz": 0.784}, "Tl": {"Vzz_1e21_V_per_m2": 9.5, "asymmetry": 0.66}, "Mg": {"Vzz_1e21_V_per_m2": 0.49, "asymmetry": 0.83, "isotope": "25Mg", "quadrupole_coupling_size_MHz": 2.34, "highest_NQR_line_MHz": 0.636}, "F1": {"Vzz_1e21_V_per_m2": 8.87, "asymmetry": 0.47}, "F2": {"Vzz_1e21_V_per_m2": 9.95, "asymmetry": 0.31}, "F3": {"Vzz_1e21_V_per_m2": 10.4, "asymmetry": 0.37}}}, "structure": {"cell": {"a": 4.949, "c": 9.907}, "sites": [["Na", "2a", 0, 0, 0], ["Tl", "2a", 0, 0, 0.3324], ["Mg", "2a", 0, 0, 0.6672], ["F", "4c", 0.1833, 0.1833, 0.5112], ["F", "4c", 0.1914, 0.1914, 0.8161], ["F", "4c", 0.2144, 0.2144, 0.1733]], "relaxed_in": "r²SCAN", "starting_structure": "a calculated one from the Alexandria database"}, "ground_state": {"method": "r²SCAN", "program": "dft", "energy_above_hull_meV_per_atom": 21, "magnetic_order": "none"}, "notes_on_the_results": {"notes": ["Where the asymmetry is near 1, Vzz's sign and axis say little."]}, "run_times": {"this_property": ["r²SCAN single point with electric field gradients (18 atoms, 192 k-points): 34 s on 4 vCPUs (Intel Xeon)."]}}